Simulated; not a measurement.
{"formula": "Y2ScGaN", "space_group": "P4/mmm", "property": "optical response and colour of a metal", "method": {"name": "r²SCAN", "program": "dft", "known_error": "In our tests on 21 metals, its reflectance near 633 nm missed the measured one by 4 percentage points in the median, but by 19 to 28 in copper, TiN and AuAl₂, and in an earlier test by 38 in VN."}, "notes": ["The spectrum is that of independent particles, without local fields or spin–orbit coupling. The free electrons' damping isn't calculated, but taken as 0.1 eV. The transitions between bands are smeared by 0.1 eV, and their lifetimes, which would smooth peaks and dips, are left out.", "A reflectance is a flat surface's at normal incidence, and the colour is that of its mirror reflection in daylight. They and ε are means over polarisations. The film is free-standing and has that mean ε, and the sunlight is AM1.5G. The sphere is far smaller than the wavelength, and a value for a range is a mean over photon energy.", "The lowest plasmon is taken as the first energy at which ε₁ rises through zero with an ε₂ under 2, or under 5 if that zero is sharp. The strongest peak of energy loss can lie far higher."], "values": {"unscreened_plasma_energy_of_free_electrons_eV": 3.13, "least_unscreened_plasma_energy_over_polarisations_eV": 3.07, "polarisation_of_plasmon_and_onset": "none, as they are those of the mean ε", "lowest_plasmon_eV": 0.67, "interband_onset_eV": 0.82, "width_of_clear_window_above_plasmon_eV": 0.16, "reflectance_percent": {"450 nm": 49, "550 nm": 52, "633 nm": 57, "650 nm": 55}, "permittivity_at_633_nm": {"ε1": 7.4, "ε2": 31}, "interband_ε2": {"0.5 eV": 0.01, "0.75 eV": 0.41, "1 eV": 3.1, "1.25 eV": 15, "1.5 eV": 21, "2 eV": 30, "3 eV": 13, "5 eV": 6.4}, "colour_CIELAB": {"L*": 78, "a*": 4, "b*": 5, "C*": 6}, "sunlight_absorbed_by_an_opaque_piece_percent": 51, "daylight_through_a_10_nm_film_percent": 22, "width_of_hyperbolic_range_eV": 0.0, "absorption_of_a_small_sphere_in_water_um2_per_um3": {"400 to 700 nm": 15, "700 to 1350 nm": 2.7}, "mean_interband_ε2_from_800_to_2500_nm": 7.8}, "structure": {"cell": {"a": 4.733, "c": 4.409}, "sites": [["Y", "2e", 0, 0.5, 0.5], ["Sc", "1a", 0, 0, 0], ["Ga", "1c", 0.5, 0.5, 0], ["N", "1b", 0, 0, 0.5]], "relaxed_in": "r²SCAN", "starting_structure": "a calculated one from the Alexandria database"}, "ground_state": {"method": "r²SCAN", "program": "dft", "energy_above_hull_meV_per_atom": 38, "magnetic_order": "none"}, "notes_on_the_results": {"notes": ["The free electrons' plasma energy is 3.13 eV (3.2 across c and 3.1 along c). With the transitions between bands, the lowest plasmon lies at 0.67 eV, where the mean ε₁ rises through zero and ε₂, with the free electrons' part, is 3.3. With such a loss a zero counts only if its width is under a fifth of its energy, and this one's width is 0.09 eV, which depends on the assumed damping. By axis, the lowest plasmons are: 0.69 eV across c and 0.63 eV along c.", "Up to 8 eV, the mean ε₂ of the transitions between bands has a local peak of 31 at 2.0 eV. It first reaches 1 at 0.82 eV. It stays under 1 from the plasmon up to 0.82 eV, which is a clear window of 0.16 eV.", "At 633 nm, depending on the polarisation, it reflects 59% across c and 52% along c, a contrast of 7 points.", "Between 0.5 and 5 eV, a small sphere of it in water absorbs with its most prominent peak at 0.64 eV, where its cross-section for each volume is 15 μm² per μm³ and ε is −3.6 + 3.7i for the polarisation that absorbs most. By 5 eV that cross-section has risen further, to 75. The sphere's plasmon needs ε₁ near −3.5 and a small ε₂.", "From 3.75 eV to 5.81 eV, ε₁ is negative for one polarisation and positive for another, and that is the widest of several such stretches. But to count as hyperbolic it has to be larger in size than ε₂ in both, and no such range is 0.05 eV wide. Within that stretch it comes nearest at 5.60 eV, where ε is −1.6 + 4.9i across c and 2.3 + 7.8i along c."]}, "run_times": {"this_property": ["r²SCAN single point with independent-particle optics (5 atoms, 588 k-points, 294-point k-mesh for the optics, 72 bands, k·p interpolation between the k-points): 23 s on 4 vCPUs (AMD EPYC)."]}}